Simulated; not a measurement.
{"formula": "Sc4IrGa3", "space_group": "Pmm2", "property": "Mössbauer parameters", "of": {"nucleus": "193Ir"}, "method": {"name": "r²SCAN", "program": "dft", "known_error": "These runs use's own PAW data, which differ from the ground state's."}, "notes": ["Spin–orbit coupling is left out, which can move the gradients at and beside Ir. In our tests it moved some heavy elements' by next to nothing, and Bi's in Bi₂Se₃ by over half."], "caution": "The crystal's structure or ground state is in some doubt; see the notes after the results.", "values": {"sites": {"Ir": {"isomer_shift_mm_per_s": 1.67, "quadrupole_splitting_mm_per_s": 3.27, "Vzz_1e21_V_per_m2": 20.9, "asymmetry": 0.26, "Vzz_axis": "along a"}}}, "structure": {"cell": {"a": 3.465, "b": 4.217, "c": 10.429}, "sites": [["Sc", "1a", 0, 0, 0], ["Sc", "1b", 0, 0.5, 0.3177], ["Sc", "1c", 0.5, 0, 0.5317], ["Sc", "1d", 0.5, 0.5, 0.8057], ["Ir", "1a", 0, 0, 0.7431], ["Ga", "1b", 0, 0.5, 0.5843], ["Ga", "1c", 0.5, 0, 0.2406], ["Ga", "1d", 0.5, 0.5, 0.0892]], "relaxed_in": "r²SCAN", "starting_structure": "a calculated one from the Alexandria database"}, "ground_state": {"method": "r²SCAN", "program": "dft", "energy_above_hull_meV_per_atom": 38, "magnetic_order": "none"}, "notes_on_the_results": {"notes": ["The parameters are for atoms at rest. Velocities are for the γ ray of 73 keV. The splitting has the sign of eQVzz, for the ground level's tabulated quadrupole moment Q of +751 mb (Stone, IAEA, INDC(NDS)-0833, 2021).", "By Löwdin's projections in the DFT code, Ir's d orbitals hold 8.11 electrons, and dxy + dx²−y² − (dxz + dyz)/2 − dz² is −0.06, with z along the axis of Vzz. These counts move charge from anions to cations, so they compare only between sites with like neighbours, and to about 0.03 electron. A positive imbalance makes Vzz more positive, but uneven p orbitals, which aren't counted, often outweigh it.", "The isomer shift is against Ir metal, from the density at the nucleus by a straight line that is fitted to the measured shifts of 7 sites. So few sites make the known error itself unsure, and five of them are complex ions, which we calculated in salts of our own choice.", "The remaining notes are on the crystal's structure and ground state.", "Another structure of this formula, one from Alexandria in space group P4/mmm, lies 8 meV per atom below the crystal."]}, "run_times": {"this_property": ["r²SCAN single point with electric field gradients (8 atoms, 2,652 k-points): 91 s on 4 vCPUs (Intel Xeon).", "r²SCAN single point with electric field gradients on a coarser k-mesh as a check (8 atoms, 1,152 k-points): 86 s on 4 vCPUs (Intel Xeon).", "r²SCAN single point (8 atoms, 560 k-points): 61 s on 4 vCPUs (Intel Xeon).", "Together these used 16 vCPU-minutes."]}}